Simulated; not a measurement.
{"formula": "AgAlS2", "space_group": "I-42d", "property": "band gap under pressure", "method": {"name": "r²SCAN, from cells of slightly less and more volume with the shape and atoms relaxed, at 0 K", "program": "dft", "known_error": "In our tests of r²SCAN on nine mostly stiff crystals without moments, the gap's dE/d ln V was on average 1.0 eV from the measured one and its dE/dP 7 meV per GPa, though a soft crystal's error per GPa can be many times that."}, "notes": ["The remaining notes are on the crystal's structure and ground state.", "r²SCAN puts Cu's and Ag's filled d levels too high, so such a compound's gap is typically 0.6 to 1.1 eV too narrow, and can close."], "structure": {"cell": {"a": 5.73, "c": 10.345}, "sites": [["Ag", "4a", 0, 0, 0], ["Al", "4b", 0, 0, 0.5], ["S", "8d", 0.2952, 0.25, 0.125]], "relaxed_in": "r²SCAN", "starting_structure": "a calculated one from the Open Quantum Materials Database"}, "values": {"gap_slope_with_pressure_meV_per_GPa": 52.6, "gap_slope_with_log_volume_eV": -3.7, "least_direct_gap_slope_with_log_volume_eV": -3.29, "hydrostatic_bulk_modulus_GPa": 70.3}, "ground_state": {"method": "r²SCAN", "program": "dft", "energy_above_hull_meV_per_atom": 0, "band_gap_eV": 2.5, "magnetic_order": "none"}, "notes_on_the_results": {"notes": ["With 2% less and more volume (steps of 0.02 in ln V), and the shape and atoms relaxed, the pressure changes by +1.47 and −1.34 GPa, which is a bulk modulus of 70.3 GPa. Each 1% of volume changes a by 0.29% and c by 0.41%.", "The r²SCAN gap changes by +75 meV when squeezed and by −73 meV when stretched, so dE/d ln V is −3.70 eV and dE/dP is 52.6 meV per GPa.", "The least direct gap changes by +67 meV when squeezed and by −65 meV when stretched, so its dE/d ln V is −3.29 eV and its dE/dP is 46.8 meV per GPa.", "The remaining notes are on the crystal's structure and ground state.", "The crystal's relaxation began in space group Cc with 8 atoms in the primitive cell, and ended within 0.03 Å of the higher symmetry of space group I-42d."]}, "run_times": {"this_property": ["r²SCAN relaxation in a fixed cell, 9 runs (8 atoms, 245 k-points): from 9 s (1 step) to 23 s (5 steps) on 16 vCPUs (AMD EPYC), summing to 2.2 min.", "r²SCAN single point with band energies, 3 runs (8 atoms, 60 k-points, bands at 75 k-points): 14 to 15 s each on 4 vCPUs (AMD EPYC), summing to 44 s.", "Together these used 38 vCPU-minutes."]}}